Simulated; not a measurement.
{"formula": "C3H6O2", "space_group": "P2_1/c", "property": "orbital make-up of the electronic states", "method": {"name": "r²SCAN+rVV10, with Löwdin's projections of the states", "program": "our DFT code", "known_error": "In our tests on 61 crystals, our DFT code and VASP agreed within 0.05 eV on a centre and 1 point on a share nine times in ten, but another choice of orbitals often changes a share by 10 to 60% of itself, and typically moves a centre by 0.1 eV, or by 0.3 for an early metal's d and 0.7 for a metal's p."}, "notes": ["Our DFT code projects the states on free atoms' orbitals, made orthogonal by Löwdin's method, and our own script averages over energy, so counts and shares are approximate.", "A shell's centre is the mean energy of the middle 80% of its filled states, over all its element's atoms, and its marks are the means around their 10% and 90% points. Its count includes its share of the bonds, so a formally empty shell has one too.", "What a shell has below the lowest energy that is counted, as in the 2s bands of N, O and F, is left out, so its count can be short.", "Energies are from the valence-band top, and states are counted down to −12 eV. A shell may have gaps between its marks, so its centre is a mean and needn't be a level. Weight in a distant band can pull a mark far out, and the centre too.", "The shares of the highest filled and the lowest empty state are means over any states that are degenerate with them. Those within 0.3 eV can differ, since a flatter band nearby can outweigh that state.", "The rest of the states lies in shells that aren't named, such as most elements' outer s, or in no orbital, as between the atoms.", "The remaining notes are on the crystal's structure and ground state.", "In a crystal of molecules, the gap in r²SCAN+rVV10 was typically 35 to 45% narrower than by G₀W₀ in our tests."], "structure": {"cell": {"a": 3.803, "b": 8.885, "c": 10.681, "beta": 88.33}, "sites": [["C", "4e", 0.0683, 0.0844, 0.1431], ["C", "4e", 0.2135, 0.1849, 0.2441], ["C", "4e", 0.3308, 0.1013, 0.3569], ["H", "4e", -0.0218, 0.1522, 0.0653], ["H", "4e", 0.0166, 0.2335, 0.7776], ["H", "4e", 0.1523, 0.5171, 0.3209], ["H", "4e", 0.2682, 0.0066, 0.1065], ["H", "4e", 0.4091, 0.6201, 0.9925], ["H", "4e", 0.4339, 0.2535, 0.2092], ["O", "4e", 0.261, 0.5323, 0.8764], ["O", "4e", 0.4864, 0.6834, 0.0657]], "relaxed_in": "r²SCAN+rVV10", "starting_structure": "a measured one from the Crystallography Open Database"}, "values": {"filled_shells": {"C 2p": {"electrons_per_atom": 2.8, "centre_eV": -3.74, "lower_mark_eV": -7.3, "upper_mark_eV": -1.6}, "H 1s": {"electrons_per_atom": 0.7, "centre_eV": -4.25, "lower_mark_eV": -9.7, "upper_mark_eV": -1.6}, "O 2p": {"electrons_per_atom": 4.7, "centre_eV": -3.29, "lower_mark_eV": -7.8, "upper_mark_eV": -0.3}}, "shares_within_0.3_eV_of_the_valence_band_top_percent": {"O 2p": 78, "C 2p": 16, "H 1s": 3, "the rest": 3}, "shares_within_0.3_eV_of_the_conduction_band_bottom_percent": {"C 2p": 52, "O 2p": 30, "H 1s": 10, "the rest": 8}, "shares_of_the_highest_filled_state_percent": {"O 2p": 78, "C 2p": 17, "H 1s": 2, "the rest": 3}, "shares_of_the_lowest_empty_state_percent": {"C 2p": 49, "O 2p": 30, "H 1s": 12, "the rest": 10}}, "ground_state": {"method": "r²SCAN+rVV10", "program": "our DFT code", "energy_above_hull_meV_per_atom": 90, "magnetic_order": "none"}, "notes_on_the_results": {"notes": ["The remaining notes are on the crystal's structure and ground state.", "Its volume ends 10% smaller than in the measured structure from which it began. The calculation leaves out thermal and zero-point expansion."]}, "run_times": {"this_property": ["Our DFT code, r²SCAN+rVV10 single point with density of states (44 atoms, 63 k-points, 630-point k-mesh for the density of states): 40 s on 16 vCPUs (AMD EPYC)."]}}